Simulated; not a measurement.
{"title": "an adsorbed WBr₃ taking Br from the terrace, and leaving as WBr₄, on W(110) with 1 Br on the cell's terrace", "sort": "a metal adatom's uptake of a ligand, and its desorption", "process": "chemical etching, by neutral molecules or atoms in a vacuum, with no ions, light or solvent", "equation": "*WBr₃ + *Br → WBr₄(g)", "notation": "A star marks an atom or group that is bound to the metal, and (g) one molecule in the gas. The adatom is written with every ligand that touches it, whether or not that also touches the terrace.", "surface": "W(110), with one W adatom as *WBr₃, and 1 further Br on the terrace in each cell (0.9 per nm²). A learned potential relaxed 240 arrangements, and DFT 6 of the lowest that have just those ligands on the adatom, a further Br near it and a whole terrace. The lowest that kept those ligands and the terrace in DFT began the search for paths. But the energies count from a form that r²SCAN+rVV10 puts about 0.09 eV lower. It came from a later check, which compared the minima that DFT had already met with any new ones that a learned potential proposed and DFT relaxed, with the further Br at any distance. Another may be lower still.", "series": [{"series": "A metal's adatom takes a ligand from the terrace and desorbs (the element that it takes: Br; the atoms of that element that it already has: 3; its other ligands, which are O atoms: 0; the atoms of that element on the cell's terrace: 1)", "what_changes": "the metal and its face", "here": "W on W(110)"}, {"series": "A metal's adatom takes a ligand from the terrace and desorbs (the metal and its face: W on W(110); the atoms of that element that it already has: 3; its other ligands, which are O atoms: 0; the atoms of that element on the cell's terrace: 1)", "what_changes": "the element that it takes", "here": "Br"}, {"series": "A metal's adatom takes a ligand from the terrace and desorbs (the metal and its face: W on W(110); the element that it takes: Br; its other ligands, which are O atoms: 0; the atoms of that element on the cell's terrace: 1)", "what_changes": "the atoms of that element that it already has", "here": 3}, {"series": "A metal's adatom takes a ligand from the terrace and desorbs (the metal and its face: W on W(110); the element that it takes: Br; the atoms of that element that it already has: 3; its other ligands, which are O atoms: 0)", "what_changes": "the atoms of that element on the cell's terrace", "here": 1}], "method": {"slab": "The slab was cut from the bulk crystal, with 4 atomic layers. The lowest 2 are held at the bulk's places. For this record DFT relaxed all but the 32 held atoms of the slab's 69 (W₆₅Br₄), in a periodic cell of 10.95 by 10.95 Å at 109° (1.13 nm²) that is 22.5 Å high.", "dft": "Plane-wave PAW DFT, with a cutoff of 510 eV (around which the plane waves fade out), a 3×3 mesh of k-points centred on Γ, Gaussian smearing of 0.2 eV and a dipole correction. Each gas is one molecule in a box, at the same cutoff. Structures were converged on r²SCAN+rVV10's own forces, to 0.03 eV/Å unless a doubt says otherwise, by our optimiser, in which a learned potential only chooses the next point. Each energy is then a single point with a search for lower electronic states, magnetic ones included. The values in rev-vdW-DF2 and RPBE are such single points on r²SCAN+rVV10's structures, and not those methods' own minima or saddles. RPBE has no dispersion term, so can put a state that dispersion binds, as it does a large adsorbed molecule, far too high.", "search": "Paths were searched with the potential PET-MAD (PET-MAD-S 1.6, learned from r²SCAN without spin), with D3(BJ) added. From 2 choices of reacting atoms it relaxed 240 poses with the bonds half made, tried to climb from 6 of them to saddles, and drove the bonds from 78 other starts, and found 0 paths. The choices were of these sorts: with Br pulled along the terrace; with Br pulled off the terrace. A path, or another reaction altogether, may exist. Beside those counts, a second search from 24 new starts, with another learned potential, offered DFT no further path.", "zero_point_terms": "They are harmonic, from the vibrations of 8 atoms at and around the reacting bonds, with all the others held."}, "known_errors": ["This sort of step hasn't been checked against measurements. In a related check of 14 measured bonds of H, O, Cl and I atoms to metals, r²SCAN+rVV10 overbound by a mean 12% (28% in the four with a halogen), where RPBE erred by 5%.", "In 25 such steps whose site and path were searched again, from other seeds and harder, the barrier moved by a mean 0.09 eV (16%). It fell by 0.1 to 0.2 eV in four, and rose by 0.1 to 0.5 eV in six. ", "Energies are electronic ones, extrapolated to no smearing, with no zero-point, thermal or entropy terms and no spin–orbit coupling. They hold for this slab and coverage, and the slab's size wasn't varied for this case.", "The adatom stands for one that a step edge, an ion or earlier etching has supplied, and the cost of making it isn't included. Real metals often etch through a thicker reacted layer, or as dimers and trimers, which weren't calculated."], "doubts": ["The leaving molecule has an open shell, for which semilocal DFT without spin–orbit coupling is less sure. That bears only on the energies to the gas.", "Some of these results are doubtful; see the notes after them."], "reacting_bonds": {"mechanism_searched": "The adatom binds one more Br, which may also stay bound to the terrace. The path ends at the adsorbed WBr₄, if that has a minimum, and the desorption is then given only as an energy.", "bonds_to_form": ["W65–Br69"], "bonds_free_to_break_or_stay": ["W54–Br69", "W58–Br69", "W59–Br69"]}, "outcome": "No path for this step was found, so the barrier is unknown. The search ended thus: “The search with the potential found no path.” The product is the lowest that a separate search with the potential found, relaxed by DFT.", "values": [{"quantity": "barrier", "definition": "No path was found.", "eV": null}, {"quantity": "reaction energy", "definition": "The energy of the products apart less that of the surface before the step. It's negative where the step releases energy.", "eV": {"r²SCAN+rVV10": 6.47, "rev-vdW-DF2": 6.23, "RPBE": 4.3}, "agreement": "The slab's 2 methods with dispersion agree on the sign, and span 0.24 eV, or 4% of r²SCAN+rVV10's value. RPBE, without dispersion, has the same sign as r²SCAN+rVV10.", "zero_point_term_to_add_eV": {"r²SCAN+rVV10": -0.03}}, {"quantity": "reaction energy to the lowest adsorbed product found", "definition": "The energy of the lowest adsorbed product of a separate search, to which no path was calculated, less that of the surface before the step. In it the adatom is on 2 terrace atoms, and has Br at 2.54 Å (on 1 terrace atom), Br at 2.54 Å (on 1 terrace atom), Br at 2.75 Å (on 3 terrace atoms) and Br at 2.75 Å (on 3 terrace atoms).", "eV": {"r²SCAN+rVV10": 0.35, "rev-vdW-DF2": 0.42, "RPBE": 0.72}, "agreement": "The slab's 2 methods with dispersion agree on the sign, and span 0.07 eV, or 20% of r²SCAN+rVV10's value. RPBE, without dispersion, has the same sign as r²SCAN+rVV10."}, {"quantity": "desorption energy from the lowest adsorbed product found", "definition": "The energy of the products apart less that of this adsorbed product. No barrier to it was searched for.", "eV": {"r²SCAN+rVV10": 6.12, "rev-vdW-DF2": 5.82, "RPBE": 3.57}, "agreement": "The slab's 2 methods with dispersion agree on the sign, and span 0.30 eV, or 5% of r²SCAN+rVV10's value. RPBE, without dispersion, has the same sign as r²SCAN+rVV10."}], "notes": ["rev-vdW-DF2's values are less sure, since the program warned of the surface before the step (density in vacuum)."], "states": {"about": "All of these are r²SCAN+rVV10's, unless a key names another method. An atom's number is its place in the cell, and a bonded neighbour is any atom within about 1.3 times the sum of the covalent radii, which at a saddle can be a mere contact. Energies count from the surface before the step, with any arriving gas far away. Atoms' moments are Hirshfeld's. Where a molecule has no bound empty level, its LUMO is a state of its box. A d band's centre is taken from 10 eV below the Fermi level to 5 eV above. The dipole is the whole cell's, and is positive where its positive end is on top.", "in_order": [{"state": "the surface before the step", "is": "a minimum", "energy_eV": 0.0, "lengths_Å": {"W65–Br69": 4.83, "W54–Br69": 2.63, "W58–Br69": 4.62, "W59–Br69": 4.11}, "bonded_neighbours_Å": {"W54": "Br69 2.63, 10 W at 2.68 to 3.23", "W58": "10 W at 2.66 to 3.15", "W59": "10 W at 2.67 to 3.14", "W65": "W53 2.51, W52 2.70, W49 2.95, W56 2.97, Br68 2.51, Br67 2.57, Br66 2.60", "Br69": "W54 2.63, W55 2.71, W50 2.72"}, "bader_charges_e": {"W54": 0.12, "W58": -0.04, "W59": -0.03, "W65": 0.69, "Br69": -0.51}, "work_function_eV": 5.2, "d_band_centres_from_the_fermi_level_eV": {"W54": -0.31, "W58": -0.19, "W59": -0.18, "W65": -0.18}, "dipole_e_Å": -0.07}, {"state": "the surface after the step", "is": "a minimum", "bonded_neighbours_Å": {"W54": "10 W at 2.68 to 3.16", "W58": "10 W at 2.68 to 3.16", "W59": "10 W at 2.68 to 3.16"}, "bader_charges_e": {"W54": -0.06, "W58": -0.06, "W59": -0.06}, "work_function_eV": 4.99, "dipole_e_Å": 0.06}, {"state": "the leaving gas", "is": "a molecule of WBr₄", "lengths_Å": {"W65–Br69": 2.38}, "bonded_neighbours_Å": {"W65": "Br67 2.38, Br68 2.38, Br69 2.38, Br66 2.38", "Br69": "W65 2.38"}, "bader_charges_e": {"W65": 1.67, "Br69": -0.42}, "moments_muB": {"molecule": 2.0, "W65": 1.49, "Br66": 0.13, "Br67": 0.13, "Br68": 0.13}, "homo_lumo_gap_eV": {"r²SCAN+rVV10": 1.78}}]}, "structures": {"about": "Positions in Å of the reacting groups and the atoms that hold them, with the vacuum along +z. The minima and saddles are r²SCAN+rVV10's. The slab is periodic in its plane, so two bonded atoms may be printed a cell apart.", "the surface before the step": "W49 3.66 5.10 12.73; W50 2.70 7.75 12.65; W52 4.54 2.55 12.67; W53 6.41 5.19 12.68; W54 5.53 7.74 12.66; W55 8.20 0.02 12.66; W56 7.25 2.58 12.76; W58 8.21 7.75 12.62; W59 7.31 10.33 12.63; W65 5.54 4.01 14.71; Br66 3.25 5.10 15.29; Br67 7.45 2.40 15.33; Br68 6.17 5.08 16.90; Br69 4.21 8.65 14.74", "the surface after the step": "W49 3.65 5.16 12.64; W50 2.74 7.74 12.64; W52 4.56 2.58 12.64; W53 6.39 5.16 12.64; W54 5.48 7.74 12.64; W55 4.56 10.33 12.64; W56 7.30 2.58 12.64; W58 8.21 7.74 12.64; W59 7.30 10.32 12.64"}, "notes_on_the_results": {"doubts": ["Another form of this site rearranged as DFT relaxed it, and ended 0.81 eV below the one from which the first paths were sought."]}, "run_times": ["search for an adatom's site with the learned potential PET-MAD and D3(BJ), 2 runs (69 atoms): 659 to 687 s each on 16 vCPUs (AMD EPYC).", "r²SCAN+rVV10 relaxation, with the learned potential PET-MAD choosing the steps, 13 runs (64 to 69 atoms): 98 to 1,782 s each on 16 vCPUs (AMD EPYC, AMD EPYC 9755, Intel Xeon).", "r²SCAN+rVV10 single point, with a search for lower electronic states, 13 runs (64 to 69 atoms): 588 to 1,845 s each on 16 vCPUs (AMD EPYC, AMD EPYC 9755, Intel Xeon).", "r²SCAN+rVV10 relaxations of a molecule in the DFT code, from several shapes and spins (5 atoms): 546 s on 8 vCPUs (AMD EPYC).", "search for the step's paths with the learned potential PET-MAD and D3(BJ), 2 runs (69 atoms): 2,517 to 9,078 s each on 16 vCPUs (AMD EPYC).", "starts for a second search with the learned potential PET-MAD and D3(BJ), 2 runs (69 atoms): 296 to 368 s each on 8 vCPUs (AMD EPYC).", "searches for saddles and their ends with a learned potential, and not DFT, 2 runs (69 atoms): 60 to 119 s each on one shared H100.", "search for the lowest product with the learned potential PET-MAD and D3(BJ) (69 atoms): 57 s on 16 vCPUs (AMD EPYC).", "r²SCAN+rVV10 relaxation of a molecule in the DFT code, with the learned potential PET-MAD choosing the steps, 2 runs (5 atoms): 36 to 64 s each on 16 vCPUs (AMD EPYC, Intel Xeon).", "r²SCAN+rVV10 single point of a molecule in the DFT code, with a search for lower electronic states, 2 runs (5 atoms): 25 to 47 s each on 16 vCPUs (AMD EPYC, Intel Xeon).", "rev-vdW-DF2 single point of a molecule in the DFT code, with a search for lower electronic states (5 atoms): 213 s on 16 vCPUs (Intel Xeon).", "RPBE single point of a molecule in the DFT code, with a search for lower electronic states (5 atoms): 8 s on 16 vCPUs (AMD EPYC).", "rev-vdW-DF2 single point, with a search for lower electronic states, 3 runs (64 to 69 atoms): 242 to 466 s each on 16 vCPUs (AMD EPYC, AMD EPYC 9755, Intel Xeon).", "RPBE single point, with a search for lower electronic states, 3 runs (64 to 69 atoms): 200 to 649 s each on 16 vCPUs (AMD EPYC, AMD EPYC 9755, Intel Xeon).", "r²SCAN+rVV10 force constants by finite differences in the DFT code, 3 runs (5 to 69 atoms): 78 to 2,133 s each on 16 vCPUs (AMD EPYC, AMD EPYC 9755, Intel Xeon)."]}